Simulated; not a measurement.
{"formula": "Mg6InSn5", "space_group": "Immm", "property": "relaxed structure and formation energy", "method": {"name": "r²SCAN", "program": "dft", "known_error": "On alloys and other crystals with few anions or none in our tests, it missed measured formation enthalpies by 0.05 eV per atom and volumes by 1.5% on average. Its competing phases and elements may have used any of our builds. Put on one zero, their energies agreed within 0.13 meV per atom in nine of ten, but about one magnetic run in fifty ended in another state."}, "notes": ["The values with spin–orbit coupling rest on a further run, with no atom moved. All the others leave it out.", "The hull is built from a list of measured and predicted phases of these elements, in the same method. Most of those were relaxed by a learned potential and then loosely by DFT, which in a few left the potential's cell as it was.", "The states at the Fermi level are averaged over about 0.1 eV.", "A label such as Mg1 counts that element's sites, in the structure's order.", "The formation energy is relative to hcp Mg, tetragonal In and grey Sn.", "Our list of phases has no other structure of this formula, so none was compared.", "r²SCAN puts grey tin, the reference for Sn, about 0.1 eV per atom too far below white tin, the metal (against the real difference in Mehl et al., arXiv:2010.07168). So a metal's formation energy can be about 0.1 eV too high for each Sn atom, as our fit to measured intermetallics also finds, with a wide scatter. That changes its energy above the hull only where elemental Sn is a competing phase."], "values": {"formation_energy_eV_per_atom": -0.091, "energy_above_hull_meV_per_atom": 104, "cohesive_energy_eV_per_atom": 2.5, "band_gap_eV": 0.0, "states_at_fermi_level_per_eV_per_atom": 0.32, "unenhanced_sommerfeld_coefficient_mJ_per_K2_per_mol_of_atoms": 0.76, "density_g_per_cm3": 5.06, "volume_Å3_per_atom": 23.35, "magnetic_order": "none", "formation_energy_with_spin_orbit_eV_per_atom": -0.09, "band_gap_with_spin_orbit_eV": 0.0, "states_at_fermi_level_with_spin_orbit_per_eV_per_atom": 0.33, "dimensions_of_bonding": 3, "is_polar": false, "nearest_neighbours_Å": {"Mg–Sn": 3.14, "Mg–In": 3.18}, "neighbours": {"Mg1": "6 Sn (4 at 3.14 and 2 at 3.18 Å), 2 In at 3.18 Å and 4 Mg at 3.31 Å", "Mg2": "7 Sn at 3.15 to 3.21 Å, 1 In at 3.19 Å and 4 Mg (2 at 3.30 and 2 at 3.31 Å)", "In": "8 Mg (4 at 3.18 and 4 at 3.19 Å) and 4 Sn at 3.26 Å [cuboctahedron]", "Sn1": "8 Mg (4 at 3.14 and 4 at 3.17 Å) and 4 Sn at 3.33 Å [cuboctahedron]", "Sn2": "8 Mg (2 at 3.14, 4 at 3.17 and 2 at 3.21 Å), 2 In at 3.26 Å and 2 Sn at 3.33 Å [cuboctahedron]", "Sn3": "8 Mg (4 at 3.15, 2 at 3.16 and 2 at 3.18 Å) and 4 Sn at 3.33 Å [cuboctahedron]"}, "lowest_mixture_of_other_formulas": [{"formula": "Mg2Sn", "space_group": "Fm-3m", "share_of_atoms": 0.75, "formation_energy_eV_per_atom": -0.26, "structure_is_from": "the Materials Project"}, {"formula": "Sn", "share_of_atoms": 0.167}, {"formula": "In", "share_of_atoms": 0.083}], "energy_above_that_mixture_meV_per_atom": 104}, "structure": {"cell": {"a": 4.655, "b": 8.545, "c": 14.088}, "sites": [["Mg", "4g", 0, 0.2532, 0], ["Mg", "8l", 0, 0.2483, 0.3329], ["In", "2b", 0, 0.5, 0.5], ["Sn", "2c", 0.5, 0.5, 0], ["Sn", "4i", 0, 0, 0.162], ["Sn", "4j", 0.5, 0, 0.331]], "relaxed_in": "r²SCAN", "before_relaxation": {"source": "a calculated one from the Alexandria database", "space_group": "C2/m", "cell": {"a": 9.7, "b": 14.161, "c": 4.752, "beta": 118.5}, "sites": [["Mg", "4i", 0.2517, 0, 0.7523], ["Mg", "8j", 0.2492, 0.3337, 0.7494], ["In", "2a", 0, 0, 0], ["Sn", "2d", 0, 0.5, 0.5], ["Sn", "4g", 0, 0.3317, 0], ["Sn", "4h", 0, 0.164, 0.5]]}}, "notes_on_the_results": {"notes": ["DFT reaches this structure both by itself and after a learned potential has taken the relaxation's first steps. No distortion of lower symmetry was looked for, except any that an order of spins or orbitals brings, so the crystal may be unstable against one.", "The crystal's relaxation began in space group C2/m with 12 atoms in the primitive cell, and ended within 0.03 Å of the higher symmetry of space group Immm.", "The relaxed crystal is itself among the listed phases, one from Alexandria.", "No moments survive from a start with parallel spins."]}, "run_times": {"relaxation_and_ground_state": ["The learned potential PET-MAD, first guess at the structure, which DFT may not use (12 atoms): 15 s on 4 vCPUs (AMD EPYC).", "r²SCAN single point, 3 runs (12 atoms): from 14 s (120 k-points, light settings) to 21 s (45 k-points, spin-polarised) on 4 vCPUs (AMD EPYC), summing to 54 s.", "r²SCAN single point (12 atoms, 120 k-points, spin-polarised, light settings): 9 s on 16 vCPUs (AMD EPYC).", "r²SCAN relaxation, 3 runs (12 atoms): from 6 s (48 k-points, 4 steps) to 22 s (135 k-points, 8 steps) on 16 vCPUs (AMD EPYC), summing to 48 s.", "r²SCAN single point with band energies (12 atoms, 160 k-points, bands at 222 k-points): 22 s on 16 vCPUs (AMD EPYC).", "r²SCAN single point with density of states (12 atoms, 72 k-points, 576-point k-mesh for the density of states): 14 s on 16 vCPUs (AMD EPYC).", "r²SCAN+SOC single point with density of states (12 atoms, 72 k-points, 576-point k-mesh for the density of states): 44 s on 16 vCPUs (AMD EPYC).", "Together these used 41 vCPU-minutes."]}}